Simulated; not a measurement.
{"formula": "MgCoO(PO4)", "space_group": "P-1", "property": "relaxed structure and formation energy", "method": {"name": "r²SCAN+U (U = 2.3 eV on Co)", "program": "dft", "known_error": "On oxides and halides with a U in our tests, it missed measured formation enthalpies by 0.03 eV per atom and volumes by 1% on average. Its competing phases and elements may have used any of our builds. Put on one zero, their energies agreed within 0.13 meV per atom in nine of ten, but about one magnetic run in fifty ended in another state."}, "notes": ["A learned potential took the relaxation's first steps, and DFT finished it. No distortion of lower symmetry was looked for, except any that an order of spins or orbitals brings, so the crystal may be unstable against one.", "The hull is built from a list of measured and predicted phases of these elements, in the same method. Most of those were relaxed by a learned potential and then loosely by DFT, which in a few left the potential's cell as it was.", "The energies of the metals with a U, and of O₂, F₂ and Cl₂, each have a shift that is fitted to measured formation enthalpies.", "A label such as Co1 counts that element's sites, in the structure's order.", "The formation energy is relative to hcp Mg, Co's fitted energy, black P (measured enthalpies usually start from red P or else from white P, which lies higher) and O₂'s fitted energy.", "In our tests on oxides, the gap in r²SCAN with a U missed measured ones by 0.5 eV on average, and was about as often too wide as too narrow.", "r²SCAN+U can choose the wrong magnetic order, or give one to a crystal that really has none."], "caution": "Some of these results are doubtful; see the notes after them.", "structure": {"cell": {"a": 5.253, "b": 5.473, "c": 6.73, "alpha": 106.04, "beta": 106.29, "gamma": 97.57}, "sites": [["Mg", "2i", 0.2485, 0.6224, 0.2336], ["Co", "1a", 0, 0, 0], ["Co", "1b", 0, 0, 0.5], ["P", "2i", 0.3301, 0.6104, 0.7439], ["O", "2i", 0.0891, 0.9346, 0.2536], ["O", "2i", 0.1396, 0.6445, 0.8865], ["O", "2i", 0.2363, 0.7229, 0.5579], ["O", "2i", 0.3327, 0.3185, 0.6534], ["O", "2i", 0.3704, 0.2726, 0.1142]], "relaxed_in": "r²SCAN+U (U = 2.3 eV on Co)", "before_relaxation": {"source": "a calculated one from the Alexandria database", "space_group": "P-1", "cell": {"a": 5.331, "b": 5.512, "c": 6.777, "alpha": 106.41, "beta": 106.08, "gamma": 98.95}, "sites": [["Mg", "2i", 0.2544, 0.6289, 0.2369], ["Co", "1a", 0, 0, 0], ["Co", "1b", 0, 0, 0.5], ["P", "2i", 0.3252, 0.6055, 0.7409], ["O", "2i", 0.0938, 0.9347, 0.2531], ["O", "2i", 0.1398, 0.646, 0.8857], ["O", "2i", 0.2424, 0.7193, 0.5569], ["O", "2i", 0.3162, 0.3064, 0.6479], ["O", "2i", 0.3728, 0.2863, 0.1178]]}}, "values": {"formation_energy_eV_per_atom": -2.291, "energy_above_hull_meV_per_atom": 61, "band_gap_eV": 1.59, "gap_is_direct": false, "least_direct_gap_eV": 1.63, "density_g_per_cm3": 3.71, "volume_Å3_per_atom": 10.86, "magnetic_order": "ferrimagnetic", "kind_of_order_is_decided_in_this_method": false, "net_moment_μB_per_formula_unit": 0.0, "dimensions_of_bonding": 3, "is_polar": false, "nearest_neighbours_Å": {"P–O": 1.53, "Co–O": 1.79, "Mg–O": 1.99}, "neighbours": {"Mg": "6 O at 1.99 to 2.29 Å", "Co1 and Co2": "6 O (2 at 1.79 to 1.80 and 4 at 2.09 to 2.19 Å, the nearest two 180° apart) [CoO₆ octahedron, uneven bonds, angles 81 to 99°]", "P": "4 O (2 at 1.53, 1 at 1.55 and 1 at 1.56 Å)", "O1": "2 Co at 1.79 and 1.80 Å (139° apart) and 1 Mg at 1.99 Å", "O2": "1 P at 1.56 Å, 2 Mg at 2.14 and 2.29 Å and 1 Co at 2.19 Å", "O3, O4 and O5": "1 P at 1.53 to 1.55 Å, 1 Mg at 2.06 to 2.12 Å and 1 Co at 2.09 to 2.13 Å"}, "shortest_distances_of_other_pairs_Å": {"Mg–Co": 3.03, "Mg–Mg": 3.26, "Co–Co": 3.36}, "lowest_mixture_of_other_formulas": [{"formula": "Mg2P2O7", "space_group": "P2_1/c", "share_of_atoms": 0.688, "formation_energy_eV_per_atom": -2.866, "structure_is_from": "the Materials Project"}, {"formula": "Co3O4", "space_group": "Fd-3m", "share_of_atoms": 0.292, "formation_energy_eV_per_atom": -1.309, "structure_is_from": "the Materials Project"}, {"formula": "O2", "share_of_atoms": 0.021}], "energy_above_that_mixture_meV_per_atom": 61}, "notes_on_the_results": {"notes": ["Through its 6 O, Mg shares edges with 1 Mg, 3 Co and 1 P, and corners with 1 Co and 3 P. Through its 6 O, Co1 shares edges with 4 Mg, and corners with 2 Co (Co–O–Co 139°) and 4 P. Through its 6 O, Co2 shares edges with 2 Mg, and corners with 2 Mg, 2 Co (Co–O–Co 139°) and 4 P. Through its 4 O, P shares an edge with 1 Mg, and corners with 3 Mg and 4 Co.", "Another structure of this formula, one from the Materials Project in space group P-1 too, with much the same sites, lies 20 meV per atom above the crystal.", "Its opposed Co moments are equal, as in an antiferromagnet, and it counts as ferrimagnetic only because no symmetry relates their sites.", "Occupations of the d shells' natural orbitals, out of 1 for each spin, with U = 2.3 eV on Co: Co1, majority 1.00, 0.99 × 3, 0.97 and minority 1.00, 0.37, 0.26, 0.19, 0.13; Co2, majority 1.00, 0.99 × 3, 0.97 and minority 1.00, 0.37, 0.23, 0.17, 0.15.", "The electrons with a U may settle in several states, and this is the lowest that a search found in this cell.", "The band gap is indirect, from the zone-boundary point k = (0.5, 0.5, −0.5) to the zone-boundary point k = (0, 0, 0.5). Both edges of the gap belong to the spin of the negative moments. The least direct gap within one spin lies at the zone-boundary point k = (0.5, 0.5, −0.5). Here k is in the reciprocal axes of the conventional cell."]}, "run_times": {"relaxation_and_ground_state": ["The learned potential PET-OMat, first guess at the structure, which DFT may not use (16 atoms): 10 s on 4 vCPUs (AMD EPYC).", "r²SCAN+U single point, 28 runs: from 7 s (16 atoms, 120 k-points, light settings) to 64 s (32 atoms, 140 k-points, spin-polarised) on 16 vCPUs, summing to 8.9 min.", "r²SCAN+U single point, 2 runs (16 atoms, 36 k-points, spin-polarised, light settings): 9 to 10 s each on 4 vCPUs (AMD EPYC).", "r²SCAN+U search for the lowest filling of the orbitals, 3 runs (16 atoms, 18 k-points, spin-polarised, light settings): 16 s to 2.2 min each on 4 vCPUs (AMD EPYC), summing to 3.5 min.", "r²SCAN+U relaxation, 4 runs (spin-polarised): from 17 s (16 atoms, 60 k-points, 5 steps) to 28 s (32 atoms, 36 k-points, 5 steps) on 16 vCPUs (AMD EPYC), summing to 94 s.", "r²SCAN+U single point with band energies, 3 runs (16 atoms, 280 k-points, spin-polarised): from 24 s (bands at 30 k-points) to 56 s (bands at 205 k-points) on 16 vCPUs, summing to 1.8 min.", "Together these used 3.5 vCPU-hours."]}}